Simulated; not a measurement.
{"formula": "HfTaMn2", "space_group": "P4/mmm", "property": "surface energy and work function", "of": {"face": "(0 0 1)", "terminations": ["Mn, with Ta at 1.48 Å beneath it as cut", "Hf, with Mn at 1.63 Å beneath it as cut"]}, "method": {"name": "r²SCAN on a slab", "program": "dft"}, "notes": ["The cut breaks 41.9 Hf–Mn (2.72 Å) and 10.5 Hf–Ta (3.11 Å) bonds per nm², for the two new faces together.", "The slab's two sides differ, so its energy and stress are their means, and any pair of numbers is in the order of the terminations.", "The slab is bare and stoichiometric. A learned potential (PET-OMat) chose its cut and starting positions, from which r²SCAN relaxed it, with its middle held.", "The values leave out spin–orbit coupling.", "The remaining notes are on the crystal's structure and ground state.", "r²SCAN can give a metal moments that are too large, or that the real one lacks, and can choose the wrong order."], "caution": "Some of these results are doubtful; see the notes after them.", "structure": {"cell": {"a": 3.089, "c": 6.212}, "sites": [["Hf", "1a", 0, 0, 0], ["Ta", "1b", 0, 0, 0.5], ["Mn", "2h", 0.5, 0.5, 0.262]], "relaxed_in": "r²SCAN", "starting_structure": "a calculated one from the Alexandria database", "slab": {"atoms": 8, "thickness_A": 12.4, "surface_cell": {"a": 3.09, "b": 3.09, "gamma": 90.0}}}, "values": {"mean_surface_energy_J_per_m2": null, "work_function_eV": null}, "ground_state": {"method": "r²SCAN", "program": "dft", "energy_above_hull_meV_per_atom": 100, "magnetic_order": "ferromagnetic"}, "notes_on_the_results": {"notes": ["The slab, or the cell that it's set against, may not have kept the crystal's state of spins and orbitals. So its figures are unreliable, and none is given as a value."], "on_the_method": {"known_error": "None applies, since it gives no value."}}, "run_times": {"this_property": ["The learned potential PET-OMat, first guess at the structure, which DFT may not use (4 atoms): 5 s on 4 vCPUs (AMD EPYC).", "The learned potential PET-OMat, screening and relaxations of candidate slabs, 3 runs (at most 96 atoms): from 22 s (1 face) to 71 s (14 faces) on 16 vCPUs (Intel Xeon), summing to 2.1 min.", "r²SCAN relaxation in a fixed cell, 5 runs (spin-polarised, cell with vacuum): from 40 s (8 atoms, 144 k-points, 5 steps) to 4.9 min (32 atoms, 36 k-points, 8 steps) on 16 vCPUs (Intel Xeon), summing to 14 min.", "r²SCAN single point, 4 runs (spin-polarised): from 61 s (4 atoms, 3,564 k-points) to 3.1 min (4 atoms, 3,456 k-points) on 4 vCPUs (Intel Xeon), summing to 7.6 min.", "r²SCAN single point, 6 runs (spin-polarised): from 41 s (8 atoms, 1,728 k-points) to 4.8 min (32 atoms, 72 k-points, cell with vacuum) on 16 vCPUs, summing to 12 min.", "Together these used 7.9 vCPU-hours.", "These runs were for 5 cuts of its faces together."]}}